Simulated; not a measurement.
{"title": "Electromigration: the electrons' wind on dissolved Sn as it jumps into a vacancy of Al", "method": "Plane-wave PAW DFT, at 570 eV with a Fermi–Dirac smearing of 0.1 eV and no spin–orbit coupling, in a cell of 64 sites at the cold lattice. r²SCAN relaxed this named jump's ends, from shaken starts, and its path, by a nudged elastic band of five images, and searched its start and top for lower electronic states. Other routes through the crystal weren't searched here. On a spline through that band, and with no further relaxation, 9 images (half of them by symmetry) gave self-consistent Hamiltonians on 5×5×5 k-points, which the program projected on s, p and d orbitals on 2×2×2. The highest energy is that of a parabola through the top three. The wind is from our own script, and not from that program. It sets each Hamiltonian into the infinite crystal, solves for the scattered waves at the Fermi level (broadened by 0.06 eV) to all orders, fills them as a current would with one relaxation time for all, and sums their work on the atom and its yielding neighbours. Between images it interpolates the Hamiltonians by a cubic, and takes more points of that wherever the force peaks. PBEsol, RPBE and LAK take the same path, scaled to each one's own volume of the crystal, and start from the same spin state. This is a jump in the bulk, whereas atoms in a thin line mostly move along its boundaries and faces. LAK's energies aren't given.", "our tests": "From cells of 64 sites to ones of 108 or 125, r²SCAN's K changed by 1 to 11% for the own atoms of Al, Cu and Mo, by 9 µΩ·cm (over half of a value near zero) for Rh's, and by 40% for Ni in NiAl. From about 100 sites to twice as many, it changed by 7% for that jump and by 4% for one of Al in CuAl2. Twice as many images changed it by 2% or less for Mn in Cu and Nb in Al3Nb, by 3 and 12 µΩ·cm (17% and nearly all, of values near zero) for Ir in IrAl and Rh in RhSi, and by 6 to 48% for Co in Cu, Rh, Ir, W and Co2Si, whose electronic state seems to switch on the way. A band of 11 images changed it by at most 5% in five crooked jumps, and twice the broadening raised Mo's by 11%. On unrelaxed jumps in PBEsol, a rough second route through the program's own linear response gave the force at the top within about 15% in Cu and Al and 35% in Mo. The single relaxation time is untested, and matters most where electrons and holes nearly cancel.", "lab check": "This method missed its lab check. Against 14 firmly measured effective charges times resistivities, nearly all in noble or simple metals, the main method had the wrong sign in 1 (sodium, whose cold cell distorted), and erred by a factor of 1.7 on average, with a wrong sign counted as tenfold. Against 14 less certain ones it had the wrong sign in 4, and the factor was 3.3. In transition metals its sign was wrong in 3 of 4. Most measurements include the direct force, and laboratories differ severalfold. We found none for Ru, Mo, Rh, Ir, W or a compound.", "host": {"formula": "Al", "structure": "fcc", "space group": "Fm-3m (225)", "a, b and c in r²SCAN, Å": [3.995, 3.995, 3.995]}, "jump": {"sites": "from the Al site to another", "length, Å": 2.83, "in units of a, b and c": [0.0, 0.5, 0.5]}, "result": {"about": "K is the current's work over the whole jump, divided by the jump's length, the charge e and the current density. It's negative where the atom is pushed along the electrons' flow, towards the anode, and K over the metal's resistivity is the wind's part of this jump's effective charge Z*. The field's direct force isn't in it. An element's measured Z* combines all the jumps that carry it through the crystal, and a solute's also has the flow of vacancies around it.", "the wind's coefficient K, in µΩ·cm, for a current along the jump": {"r²SCAN": -174, "PBEsol": -183, "RPBE": -188, "LAK": -159}, "K with the Fermi level 0.05 eV lower and higher, in r²SCAN": [-169, -178], "direction": "As calculated, with the current along the jump, the wind pushes it along the electrons' flow in each method, and their range is 16% of their mean.", "the size of its mean force at 10 MA/cm², in r²SCAN, eV/µm": 0.17, "the highest energy over the start, with no current, eV": {"r²SCAN": 0.41, "PBEsol": 0.32, "RPBE": 0.29}, "rates": {"about": "The common logarithm of (kT/h) exp(−E/kT), per second, for this jump once the vacancy is there, with the highest energy as E. The prefactor is assumed, so it may be a power of ten or two off. In our tests, larger cells changed such barriers by up to 7%, or by up to about 2.5 powers of ten at 105 °C.", "105 °C": {"r²SCAN": 7.4, "PBEsol": 8.6, "RPBE": 9.0}, "400 °C": {"r²SCAN": 10.1, "PBEsol": 10.8, "RPBE": 11.0}}}, "along the path, in r²SCAN": {"the atom's progress along the jump at each image, Å": [0.23, 0.49, 0.79, 1.1, 1.41, 1.73, 2.04, 2.33, 2.59], "energy at each image, eV": [0.0, 0.06, 0.21, 0.35, 0.41, 0.35, 0.21, 0.06, 0.0], "K in each stretch between images, µΩ·cm": [-154, -194, -228, -245, -245, -228, -194, -153], "its nearest atoms in r²SCAN, Å": {"at the start": ["4 Al at 2.82", "1 Al at 2.90", "1 Al at 2.91", "4 Al at 2.98", "1 Al at 3.08"], "at the top": ["4 Al at 2.69", "1 Al at 3.13", "3 Al at 3.14"]}, "the whole defect's resistivity, µΩ·cm per at.%": {"by our script, with Ziman's formula, along the jump": {"at the start": 2.04, "at the middle image": 2.8}, "at the start, as a mean over directions": {"by that formula": 1.95, "by the program's own solver, in r²SCAN": 1.9}}}, "series": ["The electrons' wind on dissolved Sn in conductors for wiring", "The electrons' wind on atoms that jump 2.83 Å into a vacancy of Al"], "structures, in r²SCAN": {"crystal": {"primitive vectors, Å": [[0.0, 1.9977, 1.9977], [1.9977, 0.0, 1.9977], [1.9977, 1.9977, 0.0]], "atoms, Å": ["Al 0 0 0"], "supercell, in primitive vectors": [[4, 0, 0], [0, 4, 0], [0, 0, 4]]}, "the jump's two sites, Å": [[0.0, 0.0, 0.0], [0.0, 1.9977, 1.9977]], "the atom and its nearest at the start, from its first site": ["Sn 0 0.164 0.164", "Al 2.072 2.066 -0.001", "Al 2.074 0.001 2.066", "Al -2.076 -0.003 2.069", "Al -2.077 2.068 -0.002", "Al 0.002 -2.043 2.051", "Al 0 2.049 -2.047", "Al -2.022 0.003 -2.018", "Al 2.023 0.006 -2.022", "Al -2.026 -2.019 0.006", "Al 2.023 -2.022 0.003", "Al -0.001 -2.018 -2.016", "Al 0 3.958 0.02", "Al 0.002 0.02 3.96", "Al -3.998 -0.002 0.002", "Al 4.002 -0.001 -0.002", "Al 0 0 -3.986", "Al 0 -3.988 -0.001"], "the atom and its nearest at the top, from its first site": ["Sn 0 0.999 0.998", "Al 2.204 2.082 -0.09", "Al -2.203 -0.085 2.088", "Al 2.204 -0.087 2.085", "Al -2.204 2.085 -0.087", "Al 0 -1.973 1.997", "Al 0 3.971 0.001", "Al -0.001 1.999 -1.973", "Al 0.001 -0.001 3.971", "Al -1.971 0.008 -1.954", "Al -1.969 1.988 3.952", "Al 1.969 0.009 -1.955", "Al 1.971 1.99 3.951", "Al -1.969 3.954 1.992", "Al 1.969 -1.956 0.006", "Al -1.973 -1.957 0.01", "Al 1.973 3.955 1.988", "Al 0 -1.968 -1.966", "Al 0 3.966 3.964"]}, "run_times": ["r²SCAN relaxation of the perfect crystal (1 atoms): 3 s on 8 vCPUs (AMD EPYC).", "r²SCAN relaxations and nudged elastic band in the DFT code (63 atoms): 596 s on 16 vCPUs (Intel Xeon 6975P-C).", "r²SCAN single points along a jump, with their models in local orbitals, in the DFT code (63 atoms): 938 s on 16 vCPUs (Intel Xeon Platinum 8488C).", "PBEsol stresses of the perfect crystal, for its volume, in the DFT code (1 atoms): 5 s on 8 vCPUs (AMD EPYC).", "PBEsol single points along a jump, with their models in local orbitals, in the DFT code (63 atoms): 436 s on 16 vCPUs (Intel Xeon).", "RPBE stresses of the perfect crystal, for its volume, in the DFT code (1 atoms): 6 s on 8 vCPUs (AMD EPYC).", "RPBE single points along a jump, with their models in local orbitals, in the DFT code (63 atoms): 953 s on 16 vCPUs (Intel Xeon Platinum 8259CL).", "LAK stresses of the perfect crystal, for its volume, in the DFT code (1 atoms): 6 s on 8 vCPUs (AMD EPYC).", "LAK single points along a jump, with their models in local orbitals, in the DFT code (63 atoms): 564 s on 16 vCPUs (Intel Xeon 6975P-C).", "r²SCAN residual resistivity in the DFT code (63 atoms): 92 s on 16 vCPUs (Intel Xeon 6975P-C)."]}